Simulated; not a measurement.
{"series": "dissociative adsorption, as the site changes (reaction: GeCl₄(g) → GeCl₃* + Cl*; crystal: Si; face: (001)-2×1 with rebonded SB steps; cover of the other sites: H)", "what_changes": "the site", "about": "These values are gathered from the members' own records, and the series may have further members that aren't given here. A pair of members is compared in the methods that have both. The methods disagree on it if two put it in opposite orders, each by more than any stated margin, and it's otherwise too close to tell if one is within that margin. Signs are counted likewise. A percentage is null where the mean size is within the margin. Agreement between methods doesn't show that they're right.", "quantities": [{"quantity": "the barrier from the lowest earlier minimum on the surface to the saddle, in eV", "methods_and_checks": [{"for": ["at the two atoms of the upper terrace's last dimer (bare Si and bare Si)"], "about": "Plane-wave PAW DFT on slabs in the DFT code, with no zero-point terms. A learned potential proposed the structures, r²SCAN+rVV10 converged them, and any other method is a single point on those. This sort of step missed our check against measurements. Against 3 measured activation energies of hydrides' and HCl's sticking on Si(001) and Ge(001), with zero-point terms added and the lowest of our mechanisms for each, r²SCAN+rVV10 was off by 0.33 eV on average (98% of their mean size), and too low in each. On the same structures the error was 0.26 eV (77%) in HSE06-D3(BJ), 0.21 eV (62%) in rev-vdW-DF2, 0.19 eV (57%) in RPBE. An apparent activation energy of sticking is only a rough measure of the saddle's energy from the gas. RPBE has no dispersion term, so can put a state that dispersion binds, as it does a large adsorbed molecule, far too high. The methods' agreement is therefore also counted without it. A value “on a cluster” is a hybrid's on the slab, corrected to the named method on a cluster that is cut from it, and so isn't independent of that hybrid's."}, {"for": ["at two neighbouring rebonded atoms at a step's foot (bare Si and bare Si)"], "about": "Plane-wave PAW DFT on slabs in the DFT code, with no zero-point terms. A learned potential proposed the structures, r²SCAN+rVV10 converged them, and any other method is a single point on those. This sort of step missed our check against measurements. Against 3 measured activation energies of hydrides' and HCl's sticking on Si(001) and Ge(001), with zero-point terms added and the lowest of our mechanisms for each, r²SCAN+rVV10 was off by 0.33 eV on average (98% of their mean size), and too low in each. On the same structures the error was 0.26 eV (77%) in HSE06-D3(BJ), 0.21 eV (62%) in rev-vdW-DF2, 0.19 eV (57%) in RPBE. An apparent activation energy of sticking is only a rough measure of the saddle's energy from the gas. RPBE has no dispersion term, so can put a state that dispersion binds, as it does a large adsorbed molecule, far too high. The methods' agreement is therefore also counted without it."}], "members": [{"member": "at the two atoms of the upper terrace's last dimer (bare Si and bare Si)", "r²SCAN+rVV10": 0.18, "HSE06-D3(BJ)": 0.17, "rev-vdW-DF2": 0.13, "RPBE": 0.17, "ωB97M-V on a cluster": 0.24}, {"member": "at two neighbouring rebonded atoms at a step's foot (bare Si and bare Si)", "note": "Its own record lists a doubt.", "r²SCAN+rVV10": 0.12, "HSE06-D3(BJ)": 0.09, "rev-vdW-DF2": 0.02, "RPBE": 0.26}], "agreement": {"margin": 0.03, "all methods but RPBE and ωB97M-V on a cluster": {"on_each_member's_sign": {"agree": 1, "disagree": 0, "too_close_to_tell": 1}, "on_each_pair's_order": {"agree": 1, "disagree": 0}}, "all methods": {"on_each_member's_sign": {"agree": 1, "disagree": 0, "too_close_to_tell": 1}, "on_each_pair's_order": {"agree": 0, "disagree": 1}}, "HSE06-D3(BJ) against r²SCAN+rVV10": {"on_each_member's_sign": {"agree": 2, "disagree": 0}, "on_each_pair's_order": {"agree": 1, "disagree": 0}, "mean_difference": -0.02, "mean_absolute_difference_as_percent_of_the_mean_size": 13.3, "mean_absolute_difference_in_changes_between_members_as_percent_of_their_mean_size": 33.3}, "rev-vdW-DF2 against r²SCAN+rVV10": {"on_each_member's_sign": {"agree": 1, "disagree": 0, "too_close_to_tell": 1}, "on_each_pair's_order": {"agree": 1, "disagree": 0}, "mean_difference": -0.075, "mean_absolute_difference_as_percent_of_the_mean_size": 50.0, "mean_absolute_difference_in_changes_between_members_as_percent_of_their_mean_size": 83.3}, "RPBE against r²SCAN+rVV10": {"on_each_member's_sign": {"agree": 2, "disagree": 0}, "on_each_pair's_order": {"agree": 0, "disagree": 1}, "mean_difference": 0.065, "mean_absolute_difference_as_percent_of_the_mean_size": 50.0, "mean_absolute_difference_in_changes_between_members_as_percent_of_their_mean_size": 250.0}}}, {"quantity": "the largest rise on the whole way from the reactants to the products, any desorption included, in eV", "methods_and_checks": [{"for": ["at the two atoms of the upper terrace's last dimer (bare Si and bare Si)"], "about": "Plane-wave PAW DFT on slabs in the DFT code, with no zero-point terms. A learned potential proposed the structures, r²SCAN+rVV10 converged them, and any other method is a single point on those. This sort of step missed our check against measurements. Against 3 measured activation energies of hydrides' and HCl's sticking on Si(001) and Ge(001), with zero-point terms added and the lowest of our mechanisms for each, r²SCAN+rVV10 was off by 0.33 eV on average (98% of their mean size), and too low in each. On the same structures the error was 0.26 eV (77%) in HSE06-D3(BJ), 0.21 eV (62%) in rev-vdW-DF2, 0.19 eV (57%) in RPBE. An apparent activation energy of sticking is only a rough measure of the saddle's energy from the gas. RPBE has no dispersion term, so can put a state that dispersion binds, as it does a large adsorbed molecule, far too high. The methods' agreement is therefore also counted without it. A value “on a cluster” is a hybrid's on the slab, corrected to the named method on a cluster that is cut from it, and so isn't independent of that hybrid's."}, {"for": ["at two neighbouring rebonded atoms at a step's foot (bare Si and bare Si)"], "about": "Plane-wave PAW DFT on slabs in the DFT code, with no zero-point terms. A learned potential proposed the structures, r²SCAN+rVV10 converged them, and any other method is a single point on those. This sort of step missed our check against measurements. Against 3 measured activation energies of hydrides' and HCl's sticking on Si(001) and Ge(001), with zero-point terms added and the lowest of our mechanisms for each, r²SCAN+rVV10 was off by 0.33 eV on average (98% of their mean size), and too low in each. On the same structures the error was 0.26 eV (77%) in HSE06-D3(BJ), 0.21 eV (62%) in rev-vdW-DF2, 0.19 eV (57%) in RPBE. An apparent activation energy of sticking is only a rough measure of the saddle's energy from the gas. RPBE has no dispersion term, so can put a state that dispersion binds, as it does a large adsorbed molecule, far too high. The methods' agreement is therefore also counted without it."}], "members": [{"member": "at the two atoms of the upper terrace's last dimer (bare Si and bare Si)", "r²SCAN+rVV10": 0.18, "HSE06-D3(BJ)": 0.17, "rev-vdW-DF2": 0.13, "RPBE": 0.43, "ωB97M-V on a cluster": 0.24}, {"member": "at two neighbouring rebonded atoms at a step's foot (bare Si and bare Si)", "note": "Its own record lists a doubt.", "r²SCAN+rVV10": 0.12, "HSE06-D3(BJ)": 0.09, "rev-vdW-DF2": 0.02, "RPBE": 0.49}], "agreement": {"margin": 0.03, "all methods but RPBE and ωB97M-V on a cluster": {"on_each_member's_sign": {"agree": 1, "disagree": 0, "too_close_to_tell": 1}, "on_each_pair's_order": {"agree": 1, "disagree": 0}}, "all methods": {"on_each_member's_sign": {"agree": 1, "disagree": 0, "too_close_to_tell": 1}, "on_each_pair's_order": {"agree": 0, "disagree": 1}}, "HSE06-D3(BJ) against r²SCAN+rVV10": {"on_each_member's_sign": {"agree": 2, "disagree": 0}, "on_each_pair's_order": {"agree": 1, "disagree": 0}, "mean_difference": -0.02, "mean_absolute_difference_as_percent_of_the_mean_size": 13.3, "mean_absolute_difference_in_changes_between_members_as_percent_of_their_mean_size": 33.3}, "rev-vdW-DF2 against r²SCAN+rVV10": {"on_each_member's_sign": {"agree": 1, "disagree": 0, "too_close_to_tell": 1}, "on_each_pair's_order": {"agree": 1, "disagree": 0}, "mean_difference": -0.075, "mean_absolute_difference_as_percent_of_the_mean_size": 50.0, "mean_absolute_difference_in_changes_between_members_as_percent_of_their_mean_size": 83.3}, "RPBE against r²SCAN+rVV10": {"on_each_member's_sign": {"agree": 2, "disagree": 0}, "on_each_pair's_order": {"agree": 0, "disagree": 1}, "mean_difference": 0.31, "mean_absolute_difference_as_percent_of_the_mean_size": 206.7, "mean_absolute_difference_in_changes_between_members_as_percent_of_their_mean_size": 200.0}}}, {"quantity": "the saddle's energy from the gas, in eV", "methods_and_checks": [{"for": ["at the two atoms of the upper terrace's last dimer (bare Si and bare Si)"], "about": "Plane-wave PAW DFT on slabs in the DFT code, with no zero-point terms. A learned potential proposed the structures, r²SCAN+rVV10 converged them, and any other method is a single point on those. This sort of step missed our check against measurements. Against 3 measured activation energies of hydrides' and HCl's sticking on Si(001) and Ge(001), with zero-point terms added and the lowest of our mechanisms for each, r²SCAN+rVV10 was off by 0.33 eV on average (98% of their mean size), and too low in each. On the same structures the error was 0.26 eV (77%) in HSE06-D3(BJ), 0.21 eV (62%) in rev-vdW-DF2, 0.19 eV (57%) in RPBE. An apparent activation energy of sticking is only a rough measure of the saddle's energy from the gas. RPBE has no dispersion term, so can put a state that dispersion binds, as it does a large adsorbed molecule, far too high. The methods' agreement is therefore also counted without it. A value “on a cluster” is a hybrid's on the slab, corrected to the named method on a cluster that is cut from it, and so isn't independent of that hybrid's."}, {"for": ["at two neighbouring rebonded atoms at a step's foot (bare Si and bare Si)"], "about": "Plane-wave PAW DFT on slabs in the DFT code, with no zero-point terms. A learned potential proposed the structures, r²SCAN+rVV10 converged them, and any other method is a single point on those. This sort of step missed our check against measurements. Against 3 measured activation energies of hydrides' and HCl's sticking on Si(001) and Ge(001), with zero-point terms added and the lowest of our mechanisms for each, r²SCAN+rVV10 was off by 0.33 eV on average (98% of their mean size), and too low in each. On the same structures the error was 0.26 eV (77%) in HSE06-D3(BJ), 0.21 eV (62%) in rev-vdW-DF2, 0.19 eV (57%) in RPBE. An apparent activation energy of sticking is only a rough measure of the saddle's energy from the gas. RPBE has no dispersion term, so can put a state that dispersion binds, as it does a large adsorbed molecule, far too high. The methods' agreement is therefore also counted without it."}], "members": [{"member": "at the two atoms of the upper terrace's last dimer (bare Si and bare Si)", "r²SCAN+rVV10": -0.17, "HSE06-D3(BJ)": -0.35, "rev-vdW-DF2": -0.24, "RPBE": 0.43, "ωB97M-V on a cluster": -0.23}, {"member": "at two neighbouring rebonded atoms at a step's foot (bare Si and bare Si)", "note": "Its own record lists a doubt.", "r²SCAN+rVV10": -0.3, "HSE06-D3(BJ)": -0.5, "rev-vdW-DF2": -0.41, "RPBE": 0.49}], "agreement": {"margin": 0.03, "all methods but RPBE and ωB97M-V on a cluster": {"on_each_member's_sign": {"agree": 2, "disagree": 0}, "on_each_pair's_order": {"agree": 1, "disagree": 0}}, "all methods": {"on_each_member's_sign": {"agree": 0, "disagree": 2}, "on_each_pair's_order": {"agree": 0, "disagree": 1}}, "HSE06-D3(BJ) against r²SCAN+rVV10": {"on_each_member's_sign": {"agree": 2, "disagree": 0}, "on_each_pair's_order": {"agree": 1, "disagree": 0}, "mean_difference": -0.19, "mean_absolute_difference_as_percent_of_the_mean_size": 80.9, "mean_absolute_difference_in_changes_between_members_as_percent_of_their_mean_size": 15.4}, "rev-vdW-DF2 against r²SCAN+rVV10": {"on_each_member's_sign": {"agree": 2, "disagree": 0}, "on_each_pair's_order": {"agree": 1, "disagree": 0}, "mean_difference": -0.09, "mean_absolute_difference_as_percent_of_the_mean_size": 38.3, "mean_absolute_difference_in_changes_between_members_as_percent_of_their_mean_size": 30.8}, "RPBE against r²SCAN+rVV10": {"on_each_member's_sign": {"agree": 0, "disagree": 2}, "on_each_pair's_order": {"agree": 0, "disagree": 1}, "mean_difference": 0.695, "mean_absolute_difference_as_percent_of_the_mean_size": 295.7, "mean_absolute_difference_in_changes_between_members_as_percent_of_their_mean_size": 146.2}}}, {"quantity": "the adsorption energy, in eV", "methods_and_checks": [{"for": ["at the two atoms of the upper terrace's last dimer (bare Si and bare Si)"], "about": "Plane-wave PAW DFT on slabs in the DFT code, with no zero-point terms. A learned potential proposed the structures, r²SCAN+rVV10 converged them, and any other method is a single point on those. This sort of step missed our check against measurements. Against 3 measured activation energies of hydrides' and HCl's sticking on Si(001) and Ge(001), with zero-point terms added and the lowest of our mechanisms for each, r²SCAN+rVV10 was off by 0.33 eV on average (98% of their mean size), and too low in each. On the same structures the error was 0.26 eV (77%) in HSE06-D3(BJ), 0.21 eV (62%) in rev-vdW-DF2, 0.19 eV (57%) in RPBE. An apparent activation energy of sticking is only a rough measure of the saddle's energy from the gas. RPBE has no dispersion term, so can put a state that dispersion binds, as it does a large adsorbed molecule, far too high. The methods' agreement is therefore also counted without it. A value “on a cluster” is a hybrid's on the slab, corrected to the named method on a cluster that is cut from it, and so isn't independent of that hybrid's."}, {"for": ["at two neighbouring rebonded atoms at a step's foot (bare Si and bare Si)"], "about": "Plane-wave PAW DFT on slabs in the DFT code, with no zero-point terms. A learned potential proposed the structures, r²SCAN+rVV10 converged them, and any other method is a single point on those. This sort of step missed our check against measurements. Against 3 measured activation energies of hydrides' and HCl's sticking on Si(001) and Ge(001), with zero-point terms added and the lowest of our mechanisms for each, r²SCAN+rVV10 was off by 0.33 eV on average (98% of their mean size), and too low in each. On the same structures the error was 0.26 eV (77%) in HSE06-D3(BJ), 0.21 eV (62%) in rev-vdW-DF2, 0.19 eV (57%) in RPBE. An apparent activation energy of sticking is only a rough measure of the saddle's energy from the gas. RPBE has no dispersion term, so can put a state that dispersion binds, as it does a large adsorbed molecule, far too high. The methods' agreement is therefore also counted without it."}], "members": [{"member": "at the two atoms of the upper terrace's last dimer (bare Si and bare Si)", "r²SCAN+rVV10": -0.36, "HSE06-D3(BJ)": -0.52, "rev-vdW-DF2": -0.37, "RPBE": 0.26, "ωB97M-V on a cluster": -0.48}, {"member": "at two neighbouring rebonded atoms at a step's foot (bare Si and bare Si)", "note": "Its own record lists a doubt.", "r²SCAN+rVV10": -0.42, "HSE06-D3(BJ)": -0.59, "rev-vdW-DF2": -0.43, "RPBE": 0.24}], "agreement": {"margin": 0.03, "all methods but RPBE and ωB97M-V on a cluster": {"on_each_member's_sign": {"agree": 2, "disagree": 0}, "on_each_pair's_order": {"agree": 1, "disagree": 0}}, "all methods": {"on_each_member's_sign": {"agree": 0, "disagree": 2}, "on_each_pair's_order": {"agree": 0, "disagree": 0, "too_close_to_tell": 1}}, "HSE06-D3(BJ) against r²SCAN+rVV10": {"on_each_member's_sign": {"agree": 2, "disagree": 0}, "on_each_pair's_order": {"agree": 1, "disagree": 0}, "mean_difference": -0.165, "mean_absolute_difference_as_percent_of_the_mean_size": 42.3, "mean_absolute_difference_in_changes_between_members_as_percent_of_their_mean_size": 16.7}, "rev-vdW-DF2 against r²SCAN+rVV10": {"on_each_member's_sign": {"agree": 2, "disagree": 0}, "on_each_pair's_order": {"agree": 1, "disagree": 0}, "mean_difference": -0.01, "mean_absolute_difference_as_percent_of_the_mean_size": 2.6, "mean_absolute_difference_in_changes_between_members_as_percent_of_their_mean_size": 0.0}, "RPBE against r²SCAN+rVV10": {"on_each_member's_sign": {"agree": 0, "disagree": 2}, "on_each_pair's_order": {"agree": 0, "disagree": 0, "too_close_to_tell": 1}, "mean_difference": 0.64, "mean_absolute_difference_as_percent_of_the_mean_size": 164.1, "mean_absolute_difference_in_changes_between_members_as_percent_of_their_mean_size": 66.7}}}, {"quantity": "the reaction energy, in eV", "methods_and_checks": [{"for": ["at the two atoms of the upper terrace's last dimer (bare Si and bare Si)"], "about": "Plane-wave PAW DFT on slabs in the DFT code, with no zero-point terms. A learned potential proposed the structures, r²SCAN+rVV10 converged them, and any other method is a single point on those. This sort of step missed our check against measurements. Against 3 measured activation energies of hydrides' and HCl's sticking on Si(001) and Ge(001), with zero-point terms added and the lowest of our mechanisms for each, r²SCAN+rVV10 was off by 0.33 eV on average (98% of their mean size), and too low in each. On the same structures the error was 0.26 eV (77%) in HSE06-D3(BJ), 0.21 eV (62%) in rev-vdW-DF2, 0.19 eV (57%) in RPBE. An apparent activation energy of sticking is only a rough measure of the saddle's energy from the gas. RPBE has no dispersion term, so can put a state that dispersion binds, as it does a large adsorbed molecule, far too high. The methods' agreement is therefore also counted without it. A value “on a cluster” is a hybrid's on the slab, corrected to the named method on a cluster that is cut from it, and so isn't independent of that hybrid's."}, {"for": ["at two neighbouring rebonded atoms at a step's foot (bare Si and bare Si)"], "about": "Plane-wave PAW DFT on slabs in the DFT code, with no zero-point terms. A learned potential proposed the structures, r²SCAN+rVV10 converged them, and any other method is a single point on those. This sort of step missed our check against measurements. Against 3 measured activation energies of hydrides' and HCl's sticking on Si(001) and Ge(001), with zero-point terms added and the lowest of our mechanisms for each, r²SCAN+rVV10 was off by 0.33 eV on average (98% of their mean size), and too low in each. On the same structures the error was 0.26 eV (77%) in HSE06-D3(BJ), 0.21 eV (62%) in rev-vdW-DF2, 0.19 eV (57%) in RPBE. An apparent activation energy of sticking is only a rough measure of the saddle's energy from the gas. RPBE has no dispersion term, so can put a state that dispersion binds, as it does a large adsorbed molecule, far too high. The methods' agreement is therefore also counted without it."}], "members": [{"member": "at the two atoms of the upper terrace's last dimer (bare Si and bare Si)", "r²SCAN+rVV10": -3.18, "HSE06-D3(BJ)": -3.38, "rev-vdW-DF2": -3.07, "RPBE": -2.26, "ωB97M-V on a cluster": -3.39}, {"member": "at two neighbouring rebonded atoms at a step's foot (bare Si and bare Si)", "note": "Its own record lists a doubt.", "r²SCAN+rVV10": -3.38, "HSE06-D3(BJ)": -3.62, "rev-vdW-DF2": -3.43, "RPBE": -2.5}], "agreement": {"margin": 0.03, "all methods but RPBE and ωB97M-V on a cluster": {"on_each_member's_sign": {"agree": 2, "disagree": 0}, "on_each_pair's_order": {"agree": 1, "disagree": 0}}, "all methods": {"on_each_member's_sign": {"agree": 2, "disagree": 0}, "on_each_pair's_order": {"agree": 1, "disagree": 0}}, "HSE06-D3(BJ) against r²SCAN+rVV10": {"on_each_member's_sign": {"agree": 2, "disagree": 0}, "on_each_pair's_order": {"agree": 1, "disagree": 0}, "mean_difference": -0.22, "mean_absolute_difference_as_percent_of_the_mean_size": 6.7, "mean_absolute_difference_in_changes_between_members_as_percent_of_their_mean_size": 20.0}, "rev-vdW-DF2 against r²SCAN+rVV10": {"on_each_member's_sign": {"agree": 2, "disagree": 0}, "on_each_pair's_order": {"agree": 1, "disagree": 0}, "mean_difference": 0.03, "mean_absolute_difference_as_percent_of_the_mean_size": 2.4, "mean_absolute_difference_in_changes_between_members_as_percent_of_their_mean_size": 80.0}, "RPBE against r²SCAN+rVV10": {"on_each_member's_sign": {"agree": 2, "disagree": 0}, "on_each_pair's_order": {"agree": 1, "disagree": 0}, "mean_difference": 0.9, "mean_absolute_difference_as_percent_of_the_mean_size": 27.4, "mean_absolute_difference_in_changes_between_members_as_percent_of_their_mean_size": 20.0}}}]}